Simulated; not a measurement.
{"formula": "Ba2MgSi2O7", "space_group": "C2/c", "property": "point defect", "of": {"defect": "Mg vacancy"}, "method": {"name": "r²SCAN supercell at one k-point, searched from several starting structures in PBEsol, corrected for its size, and set against HSE06's band edges", "program": "VASP 6.6.1, with our DFT code for the band edges and the permittivity, and pydefect 0.10.1 for the correction", "known_error": "This sort of defect wasn't checked systematically, but donors' levels deeper than 0.1 eV were 0.4 eV from measured ones on average, and anion vacancies' 0.6 eV, and localised holes were up to 0.8 eV too deep; formation energies were 0.5 eV off for Schottky and Frenkel pairs, nearly all in halides, and a like calculation of neutral oxygen vacancies was 0.8 eV off."}, "notes": ["Charges from +2 to −2 were calculated, in a supercell of 72 atoms whose images lie 9.6 Å apart. There, at one mean-value k-point, away from Γ, VASP relaxed 37 defect structures with PBEsol, and then, with r²SCAN, the best at each charge that the defect held. A relaxation stops, often at its first step in the second functional, once it is predicted to gain under 4 meV more in the first or 8 meV in the second, and that gain is counted. One that runs out of steps may have up to 50 meV left. The size correction (after Kumagai and Oba) uses a static permittivity of 7.3 to 9.7 by axis.", "The remaining notes are on the crystal's structure and ground state.", "The gap in r²SCAN is typically 20 to 30% too narrow, by our tests."], "caution": "Some of these results are doubtful; see the notes after them.", "values": {"host_band_gap_eV": 6.25, "stable_charges": null, "transition_levels": [{"charges": "+2/+1", "above_valence_band_eV": 1.11, "below_conduction_band_eV": 5.14}, {"charges": "+1/0", "above_valence_band_eV": null, "below_conduction_band_eV": null}, {"charges": "0/-1", "above_valence_band_eV": null, "below_conduction_band_eV": null}, {"charges": "-1/-2", "above_valence_band_eV": 2.6, "below_conduction_band_eV": 3.65, "kind": "hole localised at the defect"}], "formation_energy_with_fermi_level_at_valence_band_top_eV": {"+2": 2.47, "+1": 3.58, "0": null, "-1": 5.95, "-2": 8.55}, "formation_energy_with_fermi_level_in_mid_gap_eV": 2.3, "growth_for_these_energies": {"favours_the_defect": "most", "chemical_potentials_from_elements_at_0_K_eV": {"Mg": -5.11}, "in_equilibrium_with": ["O₂ gas at 1000 K and 1 bar", "solid BaSiO₃ from the Materials Project"]}, "opposite_growth": {"chemical_potentials_from_elements_at_0_K_eV": {"Mg": -1.02}, "in_equilibrium_with": ["elemental Si", "solid MgO from the Materials Project", "solid Ba₂SiO₄ from the Materials Project"], "adds_to_formation_energy_eV": 4.09}, "unpaired_electrons": {"+2": 0, "+1": 1, "0": 0, "-1": 1, "-2": 0}, "capture_of_a_carrier": {"charge_before": -1, "captures": "electron", "zero_phonon_line_eV": 3.65, "relaxation_energy_eV": 1.3, "mean_phonon_energy_meV": 73, "huang_rhys_factor": 17.8, "classical_barrier_to_nonradiative_capture_eV": 1.06, "emission_peak_if_radiative_eV": 2.35, "emission_width_at_300_K_eV": 0.77}}, "structure": {"cell": {"a": 8.429, "b": 10.739, "c": 8.463, "beta": 110.77}, "sites": [["Ba", "8f", 0.2264, 0.0437, 0.4742], ["Mg", "4e", 0, 0.7417, 0.25], ["Si", "8f", 0.1145, 0.2835, 0.1367], ["O", "4e", 0, 0.3343, 0.25], ["O", "8f", 0.0291, 0.3523, 0.9551], ["O", "8f", 0.1105, 0.1337, 0.132], ["O", "8f", 0.1983, 0.1567, 0.7673]], "relaxed_in": "r²SCAN", "starting_structure": "a calculated one from the Materials Project"}, "ground_state": {"method": "r²SCAN", "program": "our DFT code", "energy_above_hull_meV_per_atom": 0, "magnetic_order": "none"}, "notes_on_the_results": {"notes": ["Aligned by the mean electrostatic potential, HSE06's valence-band top lies 0.81 eV below r²SCAN's, and its conduction-band bottom 0.25 eV above r²SCAN's, whose gap is 5.19 eV with the supercell's settings. Unless it is said below, a deep level stays put while those edges move, so its depth changes by that edge's shift.", "The charges' crossing (+1/−2) lies 1.66 eV above the valence-band top. At the level (−1/−2) the hole is localised on a single O (one with 2 Ba and 1 Si neighbours). Its energy is taken from the orbital that it empties, in the distorted cell with that orbital filled, since r²SCAN would spread it out, and moves with the valence-band top from r²SCAN to HSE06.", "At a charge of −2, its 4 nearest O (at first 1.95 Å away) move about 0.25 Å outwards. At a charge of +1, with one unpaired electron and 84% of the atoms' spin on two O, one O atom nearby moves 1.2 Å, and then has 1 O at 1.50 Å and 1 Si at 1.76 Å, while 2 other O atoms move 0.7 Å. At a charge of +2, one O atom nearby moves 1.2 Å, and then has 1 O at 1.50 Å and 1 Si at 1.76 Å, while 5 other O atoms move 0.8 to 1.2 Å, and 4 atoms have between them formed 2 O–O bonds of 1.50 Å. At a charge of −1 the defect has the localised hole. 83% of its orbital is on one O. The O's bond to Si, of 1.59 Å, lengthens by 0.08 Å, and its 2 bonds to Ba, of 2.60 to 2.67 Å, lengthen by between 0.22 and 0.29 Å. The O moves 0.19 Å relative to those neighbours.", "At a charge of 0 it or the atoms near it can rearrange, but the best such structure that was found misses being stable by 0.20 eV where it comes nearest: its 4 nearest O (at first 1.95 Å away) move by up to 0.2 Å outwards and 0.3 Å inwards, and two O have formed a bond of 1.49 Å.", "At a charge of −1 the defect can capture an electron from the conduction-band bottom, which frees 3.65 eV. The atoms then move, by 3.8 amu^½ Å in mass-weighted distance, and give 1.30 eV to phonons, so the emission peaks at 2.35 eV. Of that relaxation, 0.40 eV is the correction for the cell's size, mostly for the ions' polarisation beyond it. The motion and its forces are only those within the cell. By the forces that set off that motion, the phonons' mean energy is 73 meV, and so the Huang–Rhys factor is 18. That makes the band 0.73 eV wide at half its height in the cold, and 0.77 eV at 300 K. The two states' parabolas cross 1.1 eV up, which is the classical barrier to capture without light. Any error in HSE06's gap passes into these energies. Stiff modes rule the phonons' mean energy, so the Huang–Rhys factor is a lower bound. In our tests in GaN, this method's emission peaks were 0.15 to 0.9 eV too low.", "At a charge of +1 and 0 at least one starting structure didn't settle, or rearranged the whole cell, and is left out. At a charge of 0 or above, the vacancy's holes can bond the anions around it in many ways. So further starting structures brought those anions together, or moved one towards the empty site. The most promising new structures, if any, were also relaxed in r²SCAN, and count where it finds them clearly lower. A still lower one isn't ruled out.", "The closed shell at a charge of 0 came out unstable beside a stable open one, from whose structure it wasn't started. So a lower form or spin of it may have been missed, and its energy and levels aren't settled. By this method a hole also traps itself in the perfect crystal, by 0.79 eV, so no more than the rest of its depth binds it to the defect.", "These numbers aren't settled, and are only for information. The charges that came out stable are +2, +1, −1 and −2. With the Fermi level at the valence-band top, the formation energy came out at 4.96 eV at a charge of 0. Counted from the valence-band top, the runs put the level (+1/−1) at 1.19 eV.", "O₂ is taken as no richer than at 1000 K and 1 bar, and all else is at 0 K. With the Fermi level less than 1.98 eV below the conduction-band bottom its energy is below zero, so it would form until it had pushed the Fermi level back.", "Only the nearest neighbours are listed, so longer bonds may be left out. HSE06 often makes so wide a gap too narrow, by a few tenths of an eV or, in the widest, by over 2 eV, so levels may lie further from one edge or both than is given, and one just inside the true gap may be missed. The edges' error also passes into the formation energies of charged states, and of those with a shallow or localised carrier.", "Another form of this crystal is 1 meV per atom lower, so this one may be unstable to a distortion that this supercell can't hold."]}, "run_times": {"this_property": ["Our DFT code, r²SCAN single point (24 atoms, 30 k-points): 12 s on 4 vCPUs (AMD EPYC).", "Our DFT code, HSE06 single point with band energies (24 atoms, 18 k-points, bands at 1 k-point): 72 s on 16 vCPUs (AMD EPYC).", "Our DFT code, r²SCAN single point with band energies (24 atoms, 63 k-points, bands at 4 k-points): 9 s on 16 vCPUs (AMD EPYC).", "Our DFT code, r²SCAN DFPT Γ-point phonons, permittivity and Born charges with their ground state (24 atoms, 30 k-points, further k-points of its own for the field's response): 49 s on 16 vCPUs (AMD EPYC).", "pydefect, finite-size charge corrections, 35 runs: 1 to 4 s each on 4 vCPUs (AMD EPYC), summing to 86 s.", "Its runs, timed or not, include those on the perfect crystal, and any on an element, but not those behind its hull of competing phases."]}}